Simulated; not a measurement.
{"property": "core-level binding energies and their shifts (XPS)", "surface": "W(110), with half a layer of O in threefold hollows (2×1)", "species": "Mo(CO)6 (hexacarbonylmolybdenum), after a reaction on the surface. It is split into C5MoO5 (bonded to the surface's O) and CO (bonded to the surface's W). Within the adsorbate 1 Mo–C bond opened.", "structure_from": "r²SCAN+rVV10 in our DFT code relaxed it, after a search with a learned potential. That search was for the whole adsorbate and met this product on the way, so other products may lie lower, and the barrier to it wasn't calculated. In that functional it lies at -1.48 eV from the clean slab and the free adsorbate.", "series": ["Core levels of the products of the adsorption of compounds of Mo on W(110), with half a layer of O in threefold hollows (2×1), changing the ligands", "Core levels of the products of the adsorption of Mo(CO)6 on metals with adsorbed O, changing the metal, with its usual cover of O"], "slab": "The slab was cut from the bulk crystal, with 4 atomic layers. The lowest 2 are held at the bulk's places. Here its cell has 64 W, 14 O, Mo and 6 C in all, on 1.13 nm², which makes 0.88 of the added species per nm².", "definition": "A binding energy is the energy that takes one electron out of that atom's core shell, with the other electrons relaxed and the nuclei held, as in the main line of an X-ray photoelectron spectrum (XPS). It counts from the Fermi level. For a shift from a gas, the clean face's work function is added. A shift is this line less the other, so that a positive one is a higher binding energy. Its initial-state part is the change in the depth of the shell's Kohn–Sham level without a hole, and its final-state part is the rest, which is negative where the hole is better screened. Satellites, multiplets and vibrations are left out.", "method": "Plane-wave PAW DFT in VASP 6.6.1, in r²SCAN, RPBE and PBEsol, all on that one structure, with a cutoff of 450 eV, real-space projectors, Gaussian smearing of 0.15 eV, a Γ-centred 3×3 mesh, and the Coulomb kernel cut off across the vacuum. The PAW files are W_sv_GW, O, Mo_sv and C. Each energy is the difference of two self-consistent total energies, with and without the hole (ΔSCF). The hole is spherical and has no spin, and the rest of the core is frozen. The runs have no spin. The electron goes to the Fermi level. Our own classical correction, for a charge and its mirror image with the calculated dipole, takes out the repulsion of the hole's periodic images. Charges are Bader's, from critic2, and count the hole's own. They're only a rough guide to a shift, since a hole makes its atom's basin swell, and the border between two atoms of one element moves easily. So a species' gain of Bader electrons overstates what the hole draws from the slab, most of all where its atom is bonded to the surface. A bond here is a distance within about 0.4 Å of the sum of two covalent radii.", "scale": "The calculation gives only differences, so each functional is made to match one measured line of each element, which no shift depends on: Mo 3d5/2 at 227.9 eV from the Fermi level in molybdenum (as given by the X-Ray Data Booklet); C 1s at 290.84 eV in CH4 gas (as given by Wang and Chong, 2025); O 1s at 539.9 eV in H2O gas (as given by Ozaki et al., 2016); W 4f7/2 at 31.4 eV from the Fermi level in tungsten (as given by the X-Ray Data Booklet).", "known_errors": "Our lab check was on faces of metals, clean and with atoms or small molecules. r²SCAN missed 19 measured shifts of the substrate's own top atoms by 0.07 eV on average, or 20% of their mean size (RPBE by 0.06 eV and PBEsol by 0.06 eV), and by 0.1 at most, and had the right sign in 15 of the 15 of 0.2 eV or more. It missed 34 binding energies by 0.20 eV on average, or 0.05% (RPBE by 0.26 eV and PBEsol by 0.27 eV), and by 0.7 at most. In a change of those from one species or surface to another it missed by 0.29 eV, or 23% of the changes' mean size. That met our own marks. It had no case like this one, with such a species on this sort of substrate, so these values' errors may be larger. A transition metal's own line in a compound is less sure: r²SCAN missed 6 measured shifts of Ti, Cr, Fe and Co between gases by 0.45 eV on average, or 18% (HSE06 by 0.30 eV). The scale of Mo is set in a metallic crystal, and carries over to other materials less well. On such scales r²SCAN's binding energies of gases were off from measurements by -0.1 to +0.1 eV for Sn, -1.2 to -0.3 eV for Ti, -1.1 to -0.3 eV for Cr, +0.3 to +0.4 eV for Fe and +0.2 to +0.9 eV for Co (at most 0.3%), and no other element was tested. A distance between such a line and another element's has that error too, and shifts between like compounds should be surer. On the molecules by which we chose the PAW files, r²SCAN's shifts differed on average from those of all-electron PySCF, whose whole core relaxes, by 0.17 eV for Mo (3%; 4 molecules; 0.04 eV in the final-state part alone), 0.05 eV for C (1%; 10 molecules; 0.03 eV in the final-state part alone), 0.03 eV for O (2%; 8 molecules; 0.05 eV in the final-state part alone) and 0.07 eV for W (1%; 4 molecules; 0.03 eV in the final-state part alone). In tests on Al, Cu or Ru, a line moved by 0.02 eV on average and 0.07 at most with the holes twice as far apart, at the same coverage (6 holes, in PBEsol); by 0.01 eV on average and 0.02 at most with a finer k-mesh (6 holes, in PBEsol); by 0.04 eV on average and 0.14 at most with a cutoff of 600 eV and exact projectors (6 holes, in r²SCAN). At the top of a tall species the holes' distance moved one by 0.11 eV. No thicker slab of a metal was tested. No shift of a surface species from a free molecule was checked against measurements, and such a one also has the error of the face's vacuum level. The lines are for this coverage, and include the field of the species in the other cells. In three PBEsol tests outside metals, a quarter of the coverage moved a line by 0.14 to 0.37 eV, or 14 to 27% of the species' change to the vacuum level. A line also depends on its structure: bonds 0.02 Å shorter moved one molecule's Hf 4f by 0.22 eV.", "substrate": {"about": "Its own lines are of a hole in a supercell of 64 atoms of the bulk crystal, at the slab's calculated lattice. The scales' crystals have lattices of their own, so even a pure metal's line can differ a little from the one that sets its scale.", "binding_energy_eV": {"W 4f7/2": {"r²SCAN": 31.39, "RPBE": 31.39, "PBEsol": 31.39}}, "clean_face's_work_function_eV": {"r²SCAN": 5.08, "RPBE": 4.87, "PBEsol": 5.15}, "work_function_with_the_species_in_r²SCAN_eV": 5.32}, "lines": [{"line": "Mo 3d5/2", "atom": "Mo1", "which_is": "Mo in C5MoO5, bonded to 5 C, and to O of the surface", "atoms_like_it_with_itself": 1, "bond_lengths_ang": {"C": [1.98, 2.02, 2.04, 2.08, 2.09], "surface O": [2.24]}, "height_over_the_clean_face's_outermost_heavy_atom_ang": 2.0, "binding_energy_eV": {"r²SCAN": 228.1, "RPBE": 228.11, "PBEsol": 228.04}, "shifts": [{"from": "free Mo(CO)6's Mo bonded to 6 C", "eV": {"r²SCAN": -1.67, "RPBE": -1.72, "PBEsol": -1.61}, "initial-state_part_in_r²SCAN_eV": 0.41, "final-state_part_in_r²SCAN_eV": -2.08}], "in_r²SCAN": {"bader_charge_without_and_with_the_hole_e": [1.41, 1.15], "species'_gain_of_bader_electrons_with_the_hole": 0.68, "correction_for_the_hole's_images_already_included_eV": -0.05}}, {"line": "C 1s", "atom": "C2", "which_is": "C in CO, bonded to O, and to 3 W of the surface", "atoms_like_it_with_itself": 1, "bond_lengths_ang": {"O": [1.17], "surface W": [2.0, 2.56, 2.65]}, "height_over_the_clean_face's_outermost_heavy_atom_ang": 0.6, "binding_energy_eV": {"r²SCAN": 285.14, "RPBE": 285.05, "PBEsol": 285.27}, "shifts": [{"from": "free Mo(CO)6's C bonded to O and Mo", "eV": {"r²SCAN": -3.17, "RPBE": -3.13, "PBEsol": -2.98}, "initial-state_part_in_r²SCAN_eV": -0.08, "final-state_part_in_r²SCAN_eV": -3.09}], "in_r²SCAN": {"bader_charge_without_and_with_the_hole_e": [0.57, -0.12], "species'_gain_of_bader_electrons_with_the_hole": 1.14, "correction_for_the_hole's_images_already_included_eV": 0.0}}, {"line": "O 1s", "atom": "O3", "which_is": "O in CO, bonded to C", "atoms_like_it_with_itself": 1, "bond_lengths_ang": {"C": [1.17]}, "height_over_the_clean_face's_outermost_heavy_atom_ang": 1.6, "binding_energy_eV": {"r²SCAN": 531.17, "RPBE": 531.13, "PBEsol": 531.25}, "shifts": [{"from": "free Mo(CO)6's O bonded to C", "eV": {"r²SCAN": -3.53, "RPBE": -3.57, "PBEsol": -3.4}, "initial-state_part_in_r²SCAN_eV": -0.55, "final-state_part_in_r²SCAN_eV": -2.98}], "in_r²SCAN": {"bader_charge_without_and_with_the_hole_e": [-1.13, -0.74], "species'_gain_of_bader_electrons_with_the_hole": 1.0, "correction_for_the_hole's_images_already_included_eV": 0.0}}, {"line": "C 1s", "atom": "C4", "which_is": "C in C5MoO5, bonded to O and Mo", "atoms_like_it_with_itself": 5, "bond_lengths_ang": {"O": [1.14], "Mo": [2.08]}, "height_over_the_clean_face's_outermost_heavy_atom_ang": 2.6, "binding_energy_eV": {"r²SCAN": 286.09, "RPBE": 285.9, "PBEsol": 286.11}, "shifts": [{"from": "free Mo(CO)6's C bonded to O and Mo", "eV": {"r²SCAN": -2.22, "RPBE": -2.28, "PBEsol": -2.14}, "initial-state_part_in_r²SCAN_eV": 0.04, "final-state_part_in_r²SCAN_eV": -2.26}], "in_r²SCAN": {"bader_charge_without_and_with_the_hole_e": [0.94, 0.35], "species'_gain_of_bader_electrons_with_the_hole": 0.82, "range_of_the_like_atoms'_initial-state_shifts_from_this_one_eV": [-0.17, 0.21], "correction_for_the_hole's_images_already_included_eV": -0.01}}, {"line": "O 1s", "atom": "O5", "which_is": "O in C5MoO5, bonded to C", "atoms_like_it_with_itself": 5, "bond_lengths_ang": {"C": [1.15]}, "height_over_the_clean_face's_outermost_heavy_atom_ang": 1.9, "binding_energy_eV": {"r²SCAN": 532.52, "RPBE": 532.44, "PBEsol": 532.51}, "shifts": [{"from": "free Mo(CO)6's O bonded to C", "eV": {"r²SCAN": -2.19, "RPBE": -2.25, "PBEsol": -2.14}, "initial-state_part_in_r²SCAN_eV": -0.14, "final-state_part_in_r²SCAN_eV": -2.05}], "in_r²SCAN": {"bader_charge_without_and_with_the_hole_e": [-1.15, -0.73], "species'_gain_of_bader_electrons_with_the_hole": 0.66, "range_of_the_like_atoms'_initial-state_shifts_from_this_one_eV": [-0.2, 0.52], "correction_for_the_hole's_images_already_included_eV": -0.03}}, {"line": "W 4f7/2", "atom": "W6", "which_is": "surface W bonded to 2 O and 10 W, and to C of the species", "atoms_like_it_with_itself": 1, "bond_lengths_ang": {"O": [2.06, 2.08], "W": "2.65 to 3.26", "species C": [2.56]}, "height_over_the_clean_face's_outermost_heavy_atom_ang": -1.2, "binding_energy_eV": {"r²SCAN": 31.7, "RPBE": 31.68, "PBEsol": 31.67}, "shifts": [{"from": "the substrate's own line", "eV": {"r²SCAN": 0.31, "RPBE": 0.29, "PBEsol": 0.28}, "initial-state_part_in_r²SCAN_eV": 0.42, "final-state_part_in_r²SCAN_eV": -0.11}], "in_r²SCAN": {"bader_charge_without_and_with_the_hole_e": [0.69, 0.14], "correction_for_the_hole's_images_already_included_eV": 0.0}}, {"line": "O 1s", "atom": "O7", "which_is": "surface O bonded to 3 W, and to Mo of the species", "atoms_like_it_with_itself": 1, "bond_lengths_ang": {"W": [2.06, 2.09, 2.11], "species Mo": [2.24]}, "height_over_the_clean_face's_outermost_heavy_atom_ang": 0.1, "binding_energy_eV": {"r²SCAN": 531.05, "RPBE": 531.09, "PBEsol": 531.32}, "in_r²SCAN": {"bader_charge_without_and_with_the_hole_e": [-1.2, -0.81], "correction_for_the_hole's_images_already_included_eV": 0.0}}, {"line": "W 4f7/2", "atom": "W8", "which_is": "surface W bonded to O and 10 W, and to C of the species", "atoms_like_it_with_itself": 2, "bond_lengths_ang": {"O": [2.14], "W": "2.66 to 3.29", "species C": [2.0]}, "height_over_the_clean_face's_outermost_heavy_atom_ang": -1.1, "binding_energy_eV": {"r²SCAN": 31.51, "RPBE": 31.48, "PBEsol": 31.47}, "shifts": [{"from": "the substrate's own line", "eV": {"r²SCAN": 0.12, "RPBE": 0.09, "PBEsol": 0.08}, "initial-state_part_in_r²SCAN_eV": 0.18, "final-state_part_in_r²SCAN_eV": -0.06}], "in_r²SCAN": {"bader_charge_without_and_with_the_hole_e": [0.67, 0.12], "range_of_the_like_atoms'_initial-state_shifts_from_this_one_eV": [0.0, 0.06], "correction_for_the_hole's_images_already_included_eV": 0.0}}], "agreement_of_the_functionals": {"shifts_whose_sign_they_agree_on": 6, "shifts_whose_sign_they_disagree_on": 0, "other_shifts_within_0.1_eV_of_zero_in_one_or_more": 1, "their_mean_span": "0.11 eV, or 6% of the shifts' mean size"}, "clean_face's_top_atoms'_binding_energies_in_r²SCAN_eV": ["O bonded to 3 W, 0.0 Å deep: 530.49", "W bonded to 2 O and 10 W, 1.1 Å deep: 31.77", "W bonded to O and 10 W, 1.2 Å deep: 31.50", "W bonded to 14 W, 3.4 Å deep: 31.40"], "structure": {"about": "In Å, with z along the outward normal. The atoms with lines are numbered, and the rest of the species and the slab's nearest atoms follow.", "cell_ang": [[10.951, 0.0, 0.0], [-3.65, 10.325, 0.0], [0.0, 0.0, 23.0]], "atoms": ["Mo1 0.00 0.00 0.00", "C2 4.07 0.14 -1.42", "O3 3.69 0.50 -0.38", "C4 1.58 -1.20 0.62", "O5 -2.52 1.93 -0.06", "W6 2.37 -0.63 -3.18", "O7 1.06 0.36 -1.94", "W8 5.02 -0.49 -3.06", "C 1.04 1.68 0.70", "O 1.58 2.57 1.13", "C -1.62 1.22 -0.18", "O 2.35 -1.88 1.10", "C -0.75 -0.24 1.81", "O -1.20 -0.39 2.86", "C -0.95 -1.76 -0.27", "O -1.43 -2.80 -0.17", "O 1.93 -2.29 -2.00", "W 1.51 1.99 -3.17", "W -0.45 -0.52 -3.12", "O 6.66 0.34 -1.96", "W 1.48 -1.86 -5.36", "W 4.14 2.10 -3.21", "O 0.13 2.91 -2.00", "W 3.35 -3.19 -3.14", "W 3.32 0.71 -5.39", "W 5.96 -3.09 -3.18", "W 6.07 0.72 -5.37", "W 4.23 -1.87 -5.39", "O 7.39 -2.27 -2.01", "W 7.90 -0.61 -3.16", "O -2.66 -4.85 -2.01", "W -2.14 -3.20 -3.14", "W 0.49 -3.09 -3.22", "W 0.58 0.72 -5.36", "W 6.99 1.96 -3.16", "W 9.62 2.09 -3.20", "O 5.61 2.91 -2.01", "W 6.95 -1.86 -5.35"]}, "run_times": ["the ground state of a slab in VASP, in PBEsol and then RPBE and then r²SCAN (85 atoms): 7,881 s on 16 vCPUs (Intel Xeon).", "a core hole of a slab in VASP, in PBEsol and then RPBE and then r²SCAN, 8 runs (85 atoms): 4,028 to 9,591 s each on 16 vCPUs (AMD EPYC, Intel Xeon)."]}